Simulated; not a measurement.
{"formula": "Ba6CmO8", "space_group": "Fm-3m", "property": "magnetic ground state among collinear orders", "method": {"name": "r²SCAN", "program": "dft", "known_error": "On compounds of Ce, Yb and the actinides in our tests, it told rightly whether a magnet has a net moment or is an antiferromagnet in 29 of 41, and gave moments to 30 of 43 that have no magnetic order."}, "notes": ["The moments are spins alone, and a site's is that within a sphere whose radius is about 0.4 of its atom's shortest bond.", "A label such as O2 counts that element's sites, in the structure's order.", "The values with spin–orbit coupling rest on a further run, with no atom moved and the spins started along c. All the others leave it out.", "Nearly all the compounds of Cm from which the hull is built are copies of like elements' compounds, so a missing competing phase is likelier than usual.", "A partly filled 5f shell has several states in r²SCAN, and a calculation can end in one that is up to 0.1 eV per atom above the lowest, with another gap and another ranking of the magnetic orders.", "The moments on curium are the spins alone, without the orbital moment, which opposes the spin and is usually as large or larger. The real moments on curium, and their order, may be quite different, or they may vanish.", "r²SCAN puts the filled 5f levels of curium too high and the empty ones too low, so the real gap may be much wider than r²SCAN's, as it was by 1.5 to 2 eV in our tests of three dioxides."], "caution": "Some of these results are doubtful; see the notes after them.", "values": {"magnetic_order": "ferromagnetic", "kind_of_order_is_decided_in_this_method": true, "net_moment_μB_per_formula_unit": 6.0, "magnetisation_T": 0.22, "site_moments_μB": {"Cm": 5.61, "O2": [0.0, -0.14]}, "with_spin_orbit": {"sizes_of_spin_moments_μB": {"Cm": 5.35}, "net_spin_moment_μB_per_formula_unit": 5.82}, "without_it_on_the_same_k_points": {"sizes_of_spin_moments_μB": {"Cm": 5.61}, "net_spin_moment_μB_per_formula_unit": 6.0}, "list_of_orders_from_another_structure_or_filling": [{"order": "parallel spins", "energy_meV_per_magnetic_atom": 0}, {"order": "spins opposed in half of the Cm–Cm pairs at 7.69 Å", "energy_meV_per_magnetic_atom": 3.8}, {"order": "spins opposed in all of the Cm–Cm pairs at 7.69 Å", "energy_meV_per_magnetic_atom": 10.2}]}, "structure": {"cell": {"a": 10.901}, "sites": [["Ba", "24d", 0, 0.25, 0.25], ["Cm", "4a", 0, 0, 0], ["O", "8c", 0.25, 0.25, 0.25], ["O", "24e", 0.2087, 0, 0]], "relaxed_in": "r²SCAN", "starting_structure": "a guess, made by putting other elements into another crystal's structure, with its cell estimated from like compounds, by learned potentials and a fit to DFT's volumes"}, "ground_state": {"method": "r²SCAN", "program": "dft", "energy_above_hull_meV_per_atom": 41}, "notes_on_the_results": {"notes": ["By their coarse meshes of k-points, the list's energies can be several meV off.", "The runs in the list of orders had another structure, spin state or filling of the orbitals than the ground state, so their energies don't measure the coupling of its spins.", "This is the lowest state found from 11 collinear starts. The list's distances and energies, per Cm, are from rougher runs with fewer k-points, on one structure close to the final one. With the two compared states relaxed and with the full k-points, the best other state lies 3.8 meV per Cm higher.", "Parallel spins gain 84 meV per Cm on leaving the crystal's symmetry, under which the electrons share a degenerate level's orbitals equally. That comes from filling some of those orbitals rather than others, together with the distortion, and mostly from the filling if the atoms hardly move.", "Spin–orbit coupling, which the search of orders leaves out, splits an f shell's levels by itself, so the real crystal may gain nothing by distorting.", "A distortion to a lower symmetry strains the crystal by up to 1.2% and shifts atoms by up to 0.08 Å, which is averaged out in the structure that is given. Before that averaging, Cm has 6 O (2 at 2.17 and 4 at 2.33 Å)."]}}